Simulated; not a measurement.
{"series": "the step X–H + H on an anion → bare X + H₂, in a cell of charge +1 (X is the site's own atom), at the dangling bonds in a stack of HfSiO₄ on Si(001)", "what_changes": "the site", "about": "These values are gathered from the members' own records, and the series may have further members that aren't given here. A pair of members is compared in the methods that have both. The methods disagree on it if two put it in opposite orders, each by more than any stated margin, and it's otherwise too close to tell if one is within that margin. Signs are counted likewise. A percentage is null where the mean size is within the margin. Agreement between methods doesn't show that they're right.", "quantities": [{"quantity": "the barrier from the start, in eV", "methods_and_checks": ["Plane-wave PAW DFT, with waves that fade out about a cutoff of 510 eV and end at 561, the one k-point (¼, ¼, ¼) and 0.01 eV of Gaussian smearing. A learned potential proposed each route, and r²SCAN and HSE06 each relaxed its ends and its elastic band, unless a member's note says otherwise. The other hybrids are single points on HSE06's path, and the other functionals on r²SCAN's. Each member has its own lowest route, so the partner atoms can differ, as well as what the series changes. A route has a start and an end. Each is this route's own local minimum, with the reactants or the products side by side, and their lowest form can lie well under it. A site alone was relaxed once from the clean stack's structure, with no search for lower forms. Against 10 measured activation energies of H₂'s reaction with dangling bonds and of the H's loss, with zero-point terms, HSE06 was 0.35 eV off on average (16% of their size). That missed our marks, but beat predicting no change between like cases. The others' mean misses were: HISS 0.36 eV (17%), r²SCAN 0.39 eV (18%). At the Si and Ge of a channel, its barriers counted from H₂ in the gas were on average 0.33 eV too low (21%), and its energies to free an H atom 0.48 eV too high (18%). Some of the measured barriers count from H₂ dissolved in the oxide, which could move that first error by 0.1 eV (6%) either way. Those are all in Si, SiGe, SiC or SiO₂, and no other material's, passivant's or step's energy was checked. "], "members": [{"member": "a dangling bond on Si, backed by three Si, at H114, 0.6 Å into the Si from interface 1, the upper (001) face of Si under HfSiO₄", "note": "In HSE06 and r²SCAN the end's H₂ is stretched, so it is bound to the site and not free. In r²SCAN another route's start, with the reactants placed otherwise, lies 0.16 eV under this one's, so the barrier from there is that much higher.", "HSE06": 0.65, "HISS": 0.75, "r²SCAN": 0.53}, {"member": "a dangling bond on Si, backed by three Si, at H126, 0.5 Å into the Si from interface 2, the lower (001) face of Si under HfSiO₄", "note": "In HSE06 and r²SCAN the end's H₂ is stretched, so it is bound to the site and not free. In r²SCAN the end lies under 0.03 eV below the top, and so is hardly a minimum. In r²SCAN another route's start, with the reactants placed otherwise, lies 0.24 eV under this one's, so the barrier from there is that much higher.", "HSE06": 1.2, "HISS": 1.31, "r²SCAN": 1.08}, {"member": "a dangling bond on Si, backed by two Si and one O, at H108, 0.7 Å into the Si from interface 1, the upper (001) face of Si under HfSiO₄", "note": "In r²SCAN another route's start, with the reactants placed otherwise, lies 0.85 eV under this one's, so the barrier from there is that much higher.", "HSE06": 0.65, "HISS": 0.71, "r²SCAN": 0.55}, {"member": "a dangling bond on Si, backed by two Si and one O, at H120, 0.6 Å into the Si from interface 2, the lower (001) face of Si under HfSiO₄", "note": "In r²SCAN another route's start, with the reactants placed otherwise, lies 0.14 eV under this one's, so the barrier from there is that much higher. The two paths differ in whether Hf145–O233 changes, so some of the functionals' spread may come from that.", "HSE06": 0.78, "HISS": 0.85, "r²SCAN": 0.67}], "agreement": {"margin": 0.05, "all methods": {"on_each_member's_sign": {"agree": 4, "disagree": 0}, "on_each_pair's_order": {"agree": 5, "disagree": 0, "too_close_to_tell": 1}}, "HISS against HSE06": {"on_each_member's_sign": {"agree": 4, "disagree": 0}, "on_each_pair's_order": {"agree": 5, "disagree": 0, "too_close_to_tell": 1}, "mean_difference": 0.085, "mean_absolute_difference_as_percent_of_the_mean_size": 10.4, "mean_absolute_difference_in_changes_between_members_as_percent_of_their_mean_size": 10.1}, "r²SCAN against HSE06": {"on_each_member's_sign": {"agree": 4, "disagree": 0}, "on_each_pair's_order": {"agree": 5, "disagree": 0, "too_close_to_tell": 1}, "mean_difference": -0.112, "mean_absolute_difference_as_percent_of_the_mean_size": 13.7, "mean_absolute_difference_in_changes_between_members_as_percent_of_their_mean_size": 3.9}}}, {"quantity": "the reverse barrier, in eV", "methods_and_checks": ["Plane-wave PAW DFT, with waves that fade out about a cutoff of 510 eV and end at 561, the one k-point (¼, ¼, ¼) and 0.01 eV of Gaussian smearing. A learned potential proposed each route, and r²SCAN and HSE06 each relaxed its ends and its elastic band, unless a member's note says otherwise. The other hybrids are single points on HSE06's path, and the other functionals on r²SCAN's. Each member has its own lowest route, so the partner atoms can differ, as well as what the series changes. A route has a start and an end. Each is this route's own local minimum, with the reactants or the products side by side, and their lowest form can lie well under it. A site alone was relaxed once from the clean stack's structure, with no search for lower forms. Against 10 measured activation energies of H₂'s reaction with dangling bonds and of the H's loss, with zero-point terms, HSE06 was 0.35 eV off on average (16% of their size). That missed our marks, but beat predicting no change between like cases. The others' mean misses were: HISS 0.36 eV (17%), r²SCAN 0.39 eV (18%). At the Si and Ge of a channel, its barriers counted from H₂ in the gas were on average 0.33 eV too low (21%), and its energies to free an H atom 0.48 eV too high (18%). Some of the measured barriers count from H₂ dissolved in the oxide, which could move that first error by 0.1 eV (6%) either way. Those are all in Si, SiGe, SiC or SiO₂, and no other material's, passivant's or step's energy was checked. "], "members": [{"member": "a dangling bond on Si, backed by three Si, at H114, 0.6 Å into the Si from interface 1, the upper (001) face of Si under HfSiO₄", "note": "In HSE06 and r²SCAN the end's H₂ is stretched, so it is bound to the site and not free. In r²SCAN another route's start, with the reactants placed otherwise, lies 0.16 eV under this one's, so the barrier from there is that much higher.", "HSE06": 0.15, "HISS": 0.22, "r²SCAN": 0.08}, {"member": "a dangling bond on Si, backed by three Si, at H126, 0.5 Å into the Si from interface 2, the lower (001) face of Si under HfSiO₄", "note": "In HSE06 and r²SCAN the end's H₂ is stretched, so it is bound to the site and not free. In r²SCAN the end lies under 0.03 eV below the top, and so is hardly a minimum. In r²SCAN another route's start, with the reactants placed otherwise, lies 0.24 eV under this one's, so the barrier from there is that much higher.", "HSE06": 0.06, "HISS": 0.09, "r²SCAN": 0.03}, {"member": "a dangling bond on Si, backed by two Si and one O, at H108, 0.7 Å into the Si from interface 1, the upper (001) face of Si under HfSiO₄", "note": "In r²SCAN another route's start, with the reactants placed otherwise, lies 0.85 eV under this one's, so the barrier from there is that much higher.", "HSE06": 0.1, "HISS": 0.11, "r²SCAN": 0.13}, {"member": "a dangling bond on Si, backed by two Si and one O, at H120, 0.6 Å into the Si from interface 2, the lower (001) face of Si under HfSiO₄", "note": "In r²SCAN another route's start, with the reactants placed otherwise, lies 0.14 eV under this one's, so the barrier from there is that much higher. The two paths differ in whether Hf145–O233 changes, so some of the functionals' spread may come from that.", "HSE06": 0.11, "HISS": 0.1, "r²SCAN": 0.19}], "agreement": {"margin": 0.05, "all methods": {"on_each_member's_sign": {"agree": 3, "disagree": 0, "too_close_to_tell": 1}, "on_each_pair's_order": {"agree": 0, "disagree": 1, "too_close_to_tell": 5}}, "HISS against HSE06": {"on_each_member's_sign": {"agree": 4, "disagree": 0}, "on_each_pair's_order": {"agree": 1, "disagree": 0, "too_close_to_tell": 5}, "mean_difference": 0.025, "mean_absolute_difference_as_percent_of_the_mean_size": 28.6, "mean_absolute_difference_in_changes_between_members_as_percent_of_their_mean_size": null}, "r²SCAN against HSE06": {"on_each_member's_sign": {"agree": 3, "disagree": 0, "too_close_to_tell": 1}, "on_each_pair's_order": {"agree": 0, "disagree": 0, "too_close_to_tell": 6}, "mean_difference": 0.0025, "mean_absolute_difference_as_percent_of_the_mean_size": 50.0, "mean_absolute_difference_in_changes_between_members_as_percent_of_their_mean_size": null}}}, {"quantity": "the reaction energy, in eV", "methods_and_checks": ["Plane-wave PAW DFT, with waves that fade out about a cutoff of 510 eV and end at 561, the one k-point (¼, ¼, ¼) and 0.01 eV of Gaussian smearing. A learned potential proposed each route, and r²SCAN and HSE06 each relaxed its ends and its elastic band, unless a member's note says otherwise. The other hybrids are single points on HSE06's path, and the other functionals on r²SCAN's. Each member has its own lowest route, so the partner atoms can differ, as well as what the series changes. A route has a start and an end. Each is this route's own local minimum, with the reactants or the products side by side, and their lowest form can lie well under it. A site alone was relaxed once from the clean stack's structure, with no search for lower forms. Against 10 measured activation energies of H₂'s reaction with dangling bonds and of the H's loss, with zero-point terms, HSE06 was 0.35 eV off on average (16% of their size). That missed our marks, but beat predicting no change between like cases. The others' mean misses were: HISS 0.36 eV (17%), r²SCAN 0.39 eV (18%). At the Si and Ge of a channel, its barriers counted from H₂ in the gas were on average 0.33 eV too low (21%), and its energies to free an H atom 0.48 eV too high (18%). Some of the measured barriers count from H₂ dissolved in the oxide, which could move that first error by 0.1 eV (6%) either way. Those are all in Si, SiGe, SiC or SiO₂, and no other material's, passivant's or step's energy was checked. "], "members": [{"member": "a dangling bond on Si, backed by three Si, at H114, 0.6 Å into the Si from interface 1, the upper (001) face of Si under HfSiO₄", "note": "In HSE06 and r²SCAN the end's H₂ is stretched, so it is bound to the site and not free. In r²SCAN another route's start, with the reactants placed otherwise, lies 0.16 eV under this one's, so the barrier from there is that much higher.", "HSE06": 0.5, "HISS": 0.53, "r²SCAN": 0.45}, {"member": "a dangling bond on Si, backed by three Si, at H126, 0.5 Å into the Si from interface 2, the lower (001) face of Si under HfSiO₄", "note": "In HSE06 and r²SCAN the end's H₂ is stretched, so it is bound to the site and not free. In r²SCAN the end lies under 0.03 eV below the top, and so is hardly a minimum. In r²SCAN another route's start, with the reactants placed otherwise, lies 0.24 eV under this one's, so the barrier from there is that much higher.", "HSE06": 1.14, "HISS": 1.22, "r²SCAN": 1.05}, {"member": "a dangling bond on Si, backed by two Si and one O, at H108, 0.7 Å into the Si from interface 1, the upper (001) face of Si under HfSiO₄", "note": "In r²SCAN another route's start, with the reactants placed otherwise, lies 0.85 eV under this one's, so the barrier from there is that much higher.", "HSE06": 0.55, "HISS": 0.6, "r²SCAN": 0.42}, {"member": "a dangling bond on Si, backed by two Si and one O, at H120, 0.6 Å into the Si from interface 2, the lower (001) face of Si under HfSiO₄", "note": "In r²SCAN another route's start, with the reactants placed otherwise, lies 0.14 eV under this one's, so the barrier from there is that much higher. The two paths differ in whether Hf145–O233 changes, so some of the functionals' spread may come from that.", "HSE06": 0.67, "HISS": 0.75, "r²SCAN": 0.49}], "agreement": {"margin": 0.05, "all methods": {"on_each_member's_sign": {"agree": 4, "disagree": 0}, "on_each_pair's_order": {"agree": 4, "disagree": 0, "too_close_to_tell": 2}}, "HISS against HSE06": {"on_each_member's_sign": {"agree": 4, "disagree": 0}, "on_each_pair's_order": {"agree": 5, "disagree": 0, "too_close_to_tell": 1}, "mean_difference": 0.06, "mean_absolute_difference_as_percent_of_the_mean_size": 8.4, "mean_absolute_difference_in_changes_between_members_as_percent_of_their_mean_size": 8.8}, "r²SCAN against HSE06": {"on_each_member's_sign": {"agree": 4, "disagree": 0}, "on_each_pair's_order": {"agree": 4, "disagree": 0, "too_close_to_tell": 2}, "mean_difference": -0.112, "mean_absolute_difference_as_percent_of_the_mean_size": 15.7, "mean_absolute_difference_in_changes_between_members_as_percent_of_their_mean_size": 21.1}}}]}